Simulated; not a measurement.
{"formula": "LiNb3O8", "space_group": "Cmcm", "property": "Seebeck coefficient against doping and temperature", "of": {"carriers": "electrons"}, "method": {"name": "Boltzmann equation at a constant relaxation time, on HSE06's bands with spin–orbit coupling, as our own script fitted them to its levels and r²SCAN's", "program": "The DFT code and BoltzTraP2 26.3.1", "known_error": "In our only tests with gaps over 1 eV in r²SCAN, on three oxides and TiCoSb, whose gaps reach 2.2 eV, it fell short of all 14 measured coefficients, typically by a third. Our checks add no k-points between the lines that a note describes, so a value can occasionally be off by several times what they show, above all where many bands cross near an edge, as in a supercell."}, "notes": ["Each mass is that of one parabolic band with as many electrons and the same conductivity or Seebeck coefficient.", "While one sign of carrier conducts, the coefficient depends on how the relaxation time changes with energy, and not on its length. The second set of values has scattering in proportion to the density of states, which in doped crystals missed measurements by more, nearly always falling short, and sometimes had the wrong sign.", "The highest power factor is sought among the dopings of 10¹⁷ to 10²¹ per cm³ that give the coefficient the carriers' own sign, and leave the Fermi level within 0.5 eV of the gap.", "Doping only moves the Fermi level in the static crystal's bands, which is crude at 10²¹ per cm³. Phonon drag and polarons are left out, and whether the crystal can be so doped or so heated isn't calculated.", "The remaining notes are on the crystal's structure and ground state.", "In a wide-gap oxide of Ti, V, Nb, Ta, Mo or W, the gap in r²SCAN is typically 0 to 15% below the measured edge of absorption, by our tests."], "caution": "Some of these results are doubtful; see the notes after them.", "structure": {"cell": {"a": 3.804, "b": 20.675, "c": 8.832}, "sites": [["Li", "4c", 0, 0.0139, 0.25], ["Nb", "4c", 0, 0.2596, 0.25], ["Nb", "8f", 0, 0.1274, 0.5562], ["O", "4c", 0, 0.788, 0.25], ["O", "4c", 0, 0.9208, 0.25], ["O", "8f", 0, 0.0645, 0.0746], ["O", "8f", 0, 0.2039, 0.0919], ["O", "8f", 0, 0.3469, 0.0909]], "relaxed_in": "r²SCAN", "starting_structure": "a guess, made by putting other elements into another crystal's structure, and relaxing or resizing it with learned potentials"}, "values": {"net_doping_per_cm3": [1e+18, 1e+19, 1e+20, 1e+21], "seebeck_coefficient_microvolt_per_K": {"300 K": [-561, -364, -176, -40], "600 K": [-644, -446, -251, -75], "900 K": [-685, -486, -289, -99]}, "seebeck_coefficient_with_scattering_by_density_of_states_microvolt_per_K": {"300 K": [-528, -330, -138, -34], "600 K": [-609, -411, -218, -63], "900 K": [-656, -458, -263, -86]}, "seebeck_coefficient_by_axis_microvolt_per_K": {"a": {"300 K": [-562, -365, -177, -42], "600 K": [-646, -448, -253, -79], "900 K": [-689, -491, -294, -107]}, "b": {"300 K": [null, null, null, null], "600 K": [null, null, null, null], "900 K": [null, null, null, null]}, "c": {"300 K": [-560, -363, -175, -38], "600 K": [-642, -444, -248, -69], "900 K": [-678, -480, -282, -85]}}, "conductivity_over_relaxation_time_1e18_per_ohm_m_s": {"300 K": [0.026, 0.26, 2.6, 25], "600 K": [0.026, 0.26, 2.6, 24], "900 K": [0.025, 0.25, 2.5, 23]}, "conductivity_over_relaxation_time_by_axis_1e18_per_ohm_m_s": {"a": {"300 K": [0.048, 0.47, 4.7, 45], "600 K": [0.047, 0.47, 4.7, 44], "900 K": [0.046, 0.46, 4.6, 43]}, "b": {"300 K": [null, null, null, null], "600 K": [null, null, null, null], "900 K": [null, null, null, null]}, "c": {"300 K": [0.032, 0.32, 3.1, 28], "600 K": [0.03, 0.3, 3.0, 27], "900 K": [0.029, 0.29, 2.8, 25]}}, "fermi_level_above_the_conduction_band_bottom_eV": {"300 K": [-0.11, -0.05, 0.03, 0.21], "600 K": [-0.27, -0.15, -0.01, 0.21], "900 K": [-0.44, -0.26, -0.08, 0.19]}, "conductivity_mass_in_electron_masses": {"300 K": [1.1, 1.1, 1.1, 1.1], "600 K": [1.1, 1.1, 1.1, 1.2], "900 K": [1.1, 1.1, 1.1, 1.2]}, "seebeck_mass_in_electron_masses": {"300 K": [1.7, 1.7, 1.7, 1.3], "600 K": [1.6, 1.6, 1.6, 1.3], "900 K": [1.5, 1.5, 1.4, 1.2]}, "highest_power_factor_over_relaxation_time_1e10_W_per_m_K2_s": {"300 K": 8.7, "600 K": 20, "900 K": 29}, "doping_at_that_power_factor_per_cm3": {"300 K": 2e+20, "600 K": 3e+20, "900 K": 4e+20}, "seebeck_coefficient_at_that_power_factor_microvolt_per_K": {"300 K": -122, "600 K": -159, "900 K": -170}, "gap_of_these_bands_eV": 4.15}, "ground_state": {"method": "r²SCAN", "program": "dft", "energy_above_hull_meV_per_atom": 36, "magnetic_order": "none"}, "notes_on_the_results": {"notes": ["The bands are r²SCAN's, corrected by a fit to HSE06's own levels at 36 k-points. Near the edges the fit misses a point that is left out of it by about 2 meV, on average.", "The bands have a gap of 4.15 eV, against a gap of 3.13 eV in r²SCAN with spin–orbit coupling.", "Within 0.3 eV of their bottom, the conduction bands have minima at Γ (one valley) and at the zone-boundary point k = (0, 1, 0) (one valley, 0.07 eV higher). Here k is in the reciprocal axes of the conventional cell. Valleys with a barrier of under 15 meV between them count as one. Where two bands cross, the interpolation can make the crossing look like a valley.", "The sums count the calculated bands' states within 1.2 eV of the band edges, with BoltzTraP2's limit on the Fermi function's argument (fd._FD_XMAX) set to 60. For the second set, our script finds the mean squared velocity at each energy in bins of 0.005 meV, on up to eight randomly shifted k-meshes.", "BoltzTraP2 interpolated the bands from 425 k-points that symmetry leaves distinct, and misses further points near the edges by about 1 meV. The crystal's lattice planes lie up to 10.3 Å apart, so each k-point near a band edge was put on a line of 16 across the zone, at right angles to those planes. As a check, the sums were repeated with lines of half as many, and with a Fourier series that is smoother from one line to the next, each time with other random shifts. That changes the given tables of Seebeck coefficients and conductivities by 1% or less, with a coefficient's size taken as at least 86 μV/K and at most 500. The values along an axis are null wherever it conducts under 2% as well as the best, since the fit's errors of a few meV can exceed the bands' own dispersion along it.", "The values without an axis are for grains of all orientations side by side. It can conduct under 5% as well along b as it does at best, so the coefficient there is of little use.", "The remaining notes are on the crystal's structure and ground state.", "The crystal lies 36 meV per atom above another structure of this formula, a measured one (COD 9015591) in space group P2_1/c."]}, "run_times": {"this_property": ["r²SCAN+SOC single point with band energies, 6 runs (24 atoms, 36 k-points): from 14 s (bands at 6 k-points) to 33 s (bands at 43 k-points) on 16 vCPUs (AMD EPYC), summing to 2.5 min.", "Gaussian-process model of a hybrid's correction to the bands, 3 runs: 1 to 2 s each on 4 vCPUs (AMD EPYC), summing to 5 s.", "HSE06+SOC single point with band energies, 3 runs (24 atoms, 10 k-points, light settings): from 73 s (bands at 9 k-points) to 88 s (bands at 12 k-points) on 32 vCPUs (AMD EPYC), summing to 3.9 min.", "r²SCAN+SOC single point with band energies, 4 runs (24 atoms, 36 k-points, bands at 79 k-points): 2.0 to 2.1 min each on 16 vCPUs (Intel Xeon), summing to 8.3 min.", "BoltzTraP2, band interpolation and Boltzmann transport, 3 runs (24 atoms, 19 bands): from 22 s to 26 s (both of those: 425 irreducible k-points) on 4 vCPUs (AMD EPYC), summing to 72 s.", "BoltzTraP2, band interpolation and search for valleys (24 atoms, 19 bands, 115 irreducible k-points): 4 s on 4 vCPUs (AMD EPYC).", "Together these used 5.1 vCPU-hours."]}}